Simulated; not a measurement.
{"formula": "Na2MgHf2S6", "space_group": "C2/m", "property": "effective masses", "method": {"name": "r²SCAN without spin–orbit coupling or phonons, as the bare bands' conductivity masses, averaged over each edge's carriers at 300 K", "program": "The DFT code and BoltzTraP2 26.3.1", "known_error": "In our tests against HSE06 with spin–orbit coupling, r²SCAN's mean masses were 8% off for the electrons of 12 semiconductors and 13% off for the holes of nine, which were mostly too light."}, "notes": ["A carrier's mass is the harmonic mean over directions.", "The distance to the next band is the least at one k-point, among the states within 0.1 eV of the edge.", "Coordinates of k are in the reciprocal axes of the conventional cell.", "The remaining notes are on the crystal's structure and ground state.", "The gap in r²SCAN is typically 20 to 30% too narrow, by our tests."], "values": {"electron_mass_mₑ": 0.73, "electron_masses_by_direction_mₑ": {"along b": 0.4, "at 14° from [101]": 0.8, "at 8° from [10−1]": 2.6}, "electron_density_of_states_mass_mₑ": 1.0, "effective_density_of_conduction_states_at_300_K_per_cm3": 2.7e+19, "conduction_bottom_at": "zone-boundary point k = (0, 1, 0)", "distance_to_the_next_conduction_band_eV": 0.43, "hole_mass_mₑ": 0.8, "hole_masses_by_direction_mₑ": {"along b": 0.54, "along a": 0.55, "normal to the ab plane": 14}, "hole_density_of_states_mass_mₑ": 2.0, "effective_density_of_valence_states_at_300_K_per_cm3": 7.2e+19, "valence_top_at": "Γ", "distance_to_the_next_valence_band_eV": 0.0}, "structure": {"cell": {"a": 6.391, "b": 11.158, "c": 7.011, "beta": 107.39}, "sites": [["Na", "4g", 0, 0.1639, 0], ["Mg", "2c", 0, 0, 0.5], ["Hf", "4h", 0, 0.3337, 0.5], ["S", "4i", 0.2696, 0, 0.2874], ["S", "8j", 0.2405, 0.1719, 0.7142]], "relaxed_in": "r²SCAN", "starting_structure": "a calculated one from the Alexandria database"}, "ground_state": {"method": "r²SCAN", "program": "dft", "energy_above_hull_meV_per_atom": 0, "magnetic_order": "none"}, "notes_on_the_results": {"notes": ["Two bands meet at the valence top, to within 5 meV."]}, "run_times": {"this_property": ["r²SCAN single point with band energies, 2 runs (11 atoms, 36 k-points): 16 s (bands at 75 k-points) and 18 s (bands at 13 k-points) on 4 vCPUs.", "r²SCAN single point with band energies, 4 runs (11 atoms, 36 k-points): from 8 s to 9 s (both of those: bands at 320 k-points) on 16 vCPUs, summing to 35 s.", "BoltzTraP2, band interpolation and Boltzmann transport (11 atoms, 6 bands, 601 irreducible k-points): 26 s on 4 vCPUs (Intel Xeon).", "Together these used 13 vCPU-minutes."]}}